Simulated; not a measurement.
{"formula": "CaAu3Al2", "space_group": "Pnma", "property": "relaxed structure and formation energy", "method": {"name": "r²SCAN", "program": "our DFT code", "known_error": "On alloys and other crystals with few anions or none in our tests, it missed measured formation enthalpies by 0.05 eV per atom and volumes by 1.5% on average. Its competing phases and elements may have used any of our builds. Put on one zero, their energies agreed within 0.13 meV per atom in nine of ten, but about one magnetic run in fifty ended in another state."}, "notes": ["A learned potential took the relaxation's first steps, and DFT finished it. No distortion of lower symmetry was looked for, except any that an order of spins or orbitals brings, so the crystal may be unstable against one.", "The values with spin–orbit coupling rest on a further run, with no atom moved. All the others leave it out. In our tests on six compounds, our DFT code and VASP differed by 0.01 eV per atom on average in the coupling's effect on the formation energy.", "The hull is built from a list of measured and predicted phases of these elements, in the same method. Most of those were relaxed by a learned potential and then loosely by DFT, which in a few left the potential's cell as it was.", "In our tests the cohesive energies of 22 transition metals missed by 0.4 eV per atom on average, and a compound carries its elements' errors in proportion.", "The states at the Fermi level are averaged over about 0.1 eV.", "A label such as Au1 counts that element's sites, in the structure's order.", "The formation energy is relative to fcc Ca, fcc Au and fcc Al.", "Our list of phases has no other structure of this formula, so none was compared."], "structure": {"cell": {"a": 12.999, "b": 5.449, "c": 6.785}, "sites": [["Ca", "4c", 0.0921, 0.25, 0.1775], ["Au", "4c", 0.2756, 0.25, 0.8807], ["Au", "4c", 0.319, 0.25, 0.4778], ["Au", "4c", 0.4891, 0.25, 0.9073], ["Al", "8d", 0.1472, 0.5, 0.6674]], "relaxed_in": "r²SCAN", "before_relaxation": {"source": "a guess, made by putting other elements into another crystal's structure, and relaxing or resizing it with learned potentials", "space_group": "Pnma", "cell": {"a": 13.018, "b": 5.44, "c": 6.827}, "sites": [["Ca", "4c", 0.0964, 0.25, 0.1828], ["Au", "4c", 0.2765, 0.25, 0.8771], ["Au", "4c", 0.3148, 0.25, 0.4751], ["Au", "4c", 0.4879, 0.25, 0.903], ["Al", "8d", 0.147, 0.5005, 0.6673]]}}, "values": {"formation_energy_eV_per_atom": -0.656, "energy_above_hull_meV_per_atom": 8, "cohesive_energy_eV_per_atom": 3.91, "band_gap_eV": 0.0, "states_at_fermi_level_per_eV_per_atom": 0.37, "unenhanced_sommerfeld_coefficient_mJ_per_K2_per_mol_of_atoms": 0.87, "density_g_per_cm3": 9.46, "volume_Å3_per_atom": 20.03, "magnetic_order": "none", "formation_energy_with_spin_orbit_eV_per_atom": -0.682, "band_gap_with_spin_orbit_eV": 0.0, "states_at_fermi_level_with_spin_orbit_per_eV_per_atom": 0.38, "dimensions_of_bonding": 3, "is_polar": false, "nearest_neighbours_Å": {"Au–Al": 2.52, "Ca–Au": 3.12}, "neighbours": {"Ca": "10 Au at 3.12 to 3.70 Å and 8 Al at 3.56 to 3.79 Å", "Au1": "4 Al (2 at 2.58 and 2 at 2.59 Å), 4 Au (1 at 2.78, 1 at 2.79 and 2 at 3.06 Å) and 3 Ca (1 at 3.12 and 2 at 3.50 Å)", "Au2": "4 Al (2 at 2.55 and 2 at 2.92 Å), 3 Au (1 at 2.79 and 2 at 3.06 Å) and 4 Ca (2 at 3.26, 1 at 3.58 and 1 at 3.70 Å) [1 more Au at 3.66 Å]", "Au3": "4 Al (2 at 2.52 and 2 at 2.85 Å), 3 Au (1 at 2.78 and 2 at 3.01 Å) and 3 Ca (1 at 3.12 and 2 at 3.31 Å)", "Al": "6 Au at 2.52 to 2.92 Å, 2 Al at 2.72 Å and 4 Ca at 3.56 to 3.79 Å"}, "lowest_mixture_of_other_formulas": [{"formula": "Ca2Au6Al3", "space_group": "R-3c", "share_of_atoms": 0.776, "formation_energy_eV_per_atom": -0.683, "structure_is_from": "OQMD"}, {"formula": "Ca4Au9Al13", "space_group": "P-6m2", "share_of_atoms": 0.167, "formation_energy_eV_per_atom": -0.639, "structure_is_by_analogy": true}, {"formula": "AuAl2", "space_group": "Fm-3m", "share_of_atoms": 0.058, "formation_energy_eV_per_atom": -0.483, "structure_is_from": "the Materials Project"}], "energy_above_that_mixture_meV_per_atom": 8}, "notes_on_the_results": {"notes": ["The relaxed crystal is itself among the listed phases, one built by analogy with a form of SrAu₃Al₂.", "No lower state came from starting with parallel spins."]}, "run_times": {"relaxation_and_ground_state": ["The learned potential PET-MAD, first guess at the structure, which DFT may not use (24 atoms): 13 s on 4 vCPUs (AMD EPYC).", "Our DFT code, r²SCAN single point (24 atoms, 24 k-points, spin-polarised): 45 s on 4 vCPUs (Intel Xeon).", "Our DFT code, r²SCAN single point, 4 runs (24 atoms): from 6 s (80 k-points, light settings) to 41 s (80 k-points, spin-polarised, light settings) on 16 vCPUs, summing to 1.7 min.", "Our DFT code, r²SCAN relaxation (24 atoms, 80 k-points, 5 steps): 35 s on 16 vCPUs (Intel Xeon).", "Our DFT code, r²SCAN single point with band energies (24 atoms, 108 k-points, bands at 110 k-points): 25 s on 16 vCPUs (AMD EPYC).", "Our DFT code, r²SCAN single point with density of states (24 atoms, 64 k-points, 512-point k-mesh for the density of states): 69 s on 16 vCPUs (Intel Xeon).", "Our DFT code, r²SCAN+SOC single point with density of states (24 atoms, 64 k-points, 512-point k-mesh for the density of states): 1.9 min on 16 vCPUs (Intel Xeon).", "Together these used 97 vCPU-minutes."]}}